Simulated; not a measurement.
{"formula": "Pt2InTe3", "space_group": "P-3m1", "property": "orbital make-up of the electronic states", "method": {"name": "r²SCAN+rVV10, with Löwdin's projections of the states", "program": "our DFT code", "known_error": "In our tests on 61 crystals, our DFT code and VASP agreed within 0.05 eV on a centre and 1 point on a share nine times in ten, but another choice of orbitals often changes a share by 10 to 60% of itself, and typically moves a centre by 0.1 eV, or by 0.3 for an early metal's d and 0.7 for a metal's p."}, "notes": ["Our DFT code projects the states on free atoms' orbitals, made orthogonal by Löwdin's method, and our own script averages over energy, so counts and shares are approximate.", "A shell's centre is the mean energy of the middle 80% of its filled states, over all its element's atoms, and its marks are the means around their 10% and 90% points. Its count includes its share of the bonds, so a formally empty shell has one too.", "Energies are from the Fermi level, and states are counted down to −12 eV, or −17 for In 5s, In 5p, Te 5s and Te 5p. A shell may have gaps between its marks, so its centre is a mean and needn't be a level. Weight in a distant band can pull a mark far out, and the centre too.", "Densities of states are of both spins, and are converged to about 5%, except beside narrow peaks and in dips. Those at the Fermi level are averaged over about 0.1 eV, so beside a steep edge they take in its tail.", "The rest of the states lies in shells that aren't named, such as most elements' outer s, or in no orbital, as between the atoms. Most metals' empty p shells aren't projected on, so their neighbours' counts and shares take in part of that weight.", "These states are calculated without spin–orbit coupling, which would split In 5p, Pt 5d and Te 5p."], "structure": {"cell": {"a": 7.975, "c": 5.403}, "sites": [["Pt", "1a", 0, 0, 0], ["Pt", "3e", 0.5, 0, 0], ["In", "2d", "1/3", "2/3", 0.2977], ["Te", "6i", 0.1706, 0.8294, 0.7497]], "relaxed_in": "r²SCAN+rVV10", "starting_structure": "a calculated one, made by putting other elements into a structure from the Materials Project or the Crystallography Open Database and relaxing it with the learned potential PET-OMat"}, "values": {"filled_shells": {"Pt 5d": {"electrons_per_atom": 8.8, "centre_eV": -4.13, "lower_mark_eV": -5.9, "upper_mark_eV": -2.4}, "In 5s": {"electrons_per_atom": 1.6, "centre_eV": -4.97, "lower_mark_eV": -7.4, "upper_mark_eV": -1.0}, "In 5p": {"electrons_per_atom": 1.6, "centre_eV": null, "lower_mark_eV": null, "upper_mark_eV": -1.0}, "Te 5s": {"electrons_per_atom": 1.8, "centre_eV": -12.15, "lower_mark_eV": -13.4, "upper_mark_eV": -6.8}, "Te 5p": {"electrons_per_atom": 4.1, "centre_eV": -4.01, "lower_mark_eV": -6.7, "upper_mark_eV": -1.4}}, "states_at_the_fermi_level_per_eV_per_atom": 0.26, "mean_states_per_eV_per_atom_in_ranges_from_the_fermi_level": {"−1.5 to 0 eV": 0.3, "−0.3 to 0 eV": 0.17, "0 to 0.3 eV": 0.34, "0 to 1.5 eV": 0.49}, "shares_at_the_fermi_level_percent": {"Te 5p": 36, "In 5p": 23, "Pt 5d": 22, "In 5s": 6, "Te 5s": 6, "the rest": 8}, "states_at_the_fermi_level_per_eV_per_atom_of_its_element": {"Pt 5d": 0.17, "In 5s": 0.093, "In 5p": 0.36, "Te 5s": 0.029, "Te 5p": 0.19}}, "ground_state": {"method": "r²SCAN+rVV10", "program": "our DFT code", "energy_above_hull_meV_per_atom": 1, "magnetic_order": "none"}, "notes_on_the_results": {"notes": ["Part of In 5p lies far down, among the s bands, which pull its lower mark down to −12.0 eV, and can pull its centre too, which comes out at −4.50 eV, so neither is given as a value.", "Within 1.5 eV of the Fermi level the density of states, per eV and atom and averaged over about 0.1 eV, is highest (0.70) at −1.45 eV. Within 1.5 eV of the Fermi level it is lowest (0.14) at −0.40 eV."]}, "run_times": {"this_property": ["Our DFT code, r²SCAN+rVV10 single point with density of states (12 atoms, 175 k-points, 1,200-point k-mesh for the density of states): 34 s on 16 vCPUs (AMD EPYC)."]}}